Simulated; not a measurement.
{"formula": "Ta6S", "space_group": "P-1", "property": "plasma frequency and Fermi velocity", "method": {"name": "r²SCAN", "program": "The DFT code and BoltzTraP2 26.3.1", "known_error": "In our tests on 28 metals, its plasma frequencies missed the measured ones by 13% in the median and were mostly too high, most of all in the magnets Fe and FeSn, at 1.7 and 2.6 times the measured."}, "notes": ["BoltzTraP2 interpolated the bands from 1255 irreducible k-points. The sums over the Fermi surface are at 300 K, without spin–orbit coupling. The plasma frequency is Drude's, unscreened. All electrons are taken to have one mean free path λ, which isn't calculated. Correlations that make electrons heavier are left out."], "caution": "Some of these results are doubtful; see the notes after them.", "values": {"plasma_frequency_eV": 1.89, "rms_fermi_velocity_1e5_m_per_s": 2.17, "resistivity_times_mean_free_path_1e-16_ohm_m2": 33.0, "lowest_plasma_frequency_eV": 1.62, "highest_plasma_frequency_eV": 2.13, "resistivity_times_mean_free_path_along_best_axis_1e-16_ohm_m2": 27.6, "resistivity_times_mean_free_path_along_worst_axis_1e-16_ohm_m2": 42.1}, "structure": {"cell": {"a": 5.246, "b": 7.547, "c": 7.548, "alpha": 113.9, "beta": 98.35, "gamma": 109.03}, "sites": [["Ta", "1a", 0, 0, 0], ["Ta", "1d", 0.5, 0, 0], ["Ta", "2i", 0.0022, 0.3707, 0.2949], ["Ta", "2i", 0.1498, 0.721, 0.1501], ["Ta", "2i", 0.2284, 0.0641, 0.6911], ["Ta", "2i", 0.441, 0.2262, 0.4092], ["Ta", "2i", 0.4719, 0.4248, 0.1362], ["S", "2i", 0.0734, 0.3001, 0.585]], "relaxed_in": "r²SCAN", "starting_structure": "a measured one from the Crystallography Open Database"}, "ground_state": {"method": "r²SCAN", "program": "dft", "energy_above_hull_meV_per_atom": 0, "magnetic_order": "none"}, "notes_on_the_results": {"notes": ["The plasma frequency is 2.13 eV at 41° from a, 1.88 at 44° from c and 1.62 at 29° from the normal to the ac plane, with a root mean square of 1.89.", "The resistivity times λ is 27.6 × 10⁻¹⁶ Ω m² at 43° from a, 32.2 at 43° from c and 42.1 at 26° from the normal to the ac plane, with a harmonic mean of 33.0.", "These figures aren't quite converged: between the two densest k-meshes that were used, the lowest, the middle and the highest plasma frequency differ by 0.07, 0.12 and 0.12 eV, and their root mean square by 6%.", "A check of the slopes at some points suggests that the interpolation makes the plasma frequency about 4% too low."]}, "run_times": {"this_property": ["r²SCAN single point with band energies, 5 runs (14 atoms, 200 k-points): from 21 s (bands at 164 k-points) to 70 s (bands at 320 k-points) on 16 vCPUs, summing to 4.0 min.", "BoltzTraP2, band interpolation and Boltzmann transport, 3 runs (14 atoms): from 4 s (6 bands, 164 irreducible k-points) to 8 s (7 bands, 1,255 irreducible k-points) on 4 vCPUs (AMD EPYC), summing to 16 s.", "Together these used 66 vCPU-minutes."]}}